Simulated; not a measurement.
{"formula": "ZnRh2Se4", "space_group": "Fd-3m", "property": "point defect", "of": {"defect": "interstitial H"}, "method": {"name": "r²SCAN supercell at one k-point, searched from several starting structures in PBEsol, corrected for its size, and set against HSE06's band edges", "program": "VASP 6.6.1, with our DFT code for the band edges and the permittivity, and pydefect 0.10.1 for the correction", "known_error": "Hydrogen's levels were 0.07 eV from measured ones on average in eight semiconductors; formation energies were 0.5 eV off for Schottky and Frenkel pairs, nearly all in halides, and a like calculation of neutral oxygen vacancies was 0.8 eV off."}, "notes": ["Charges from +1 to −1 were calculated, in a supercell of 56 atoms whose images lie 10.5 Å apart. There, at one mean-value k-point, away from Γ, VASP relaxed eleven defect structures with PBEsol, and then, with r²SCAN, the best at each charge that the defect held. A relaxation stops, often at its first step in the second functional, once it is predicted to gain under 4 meV more in the first or 8 meV in the second, and that gain is counted. One that runs out of steps may have up to 50 meV left. The size correction (after Kumagai and Oba) uses a static permittivity of 15.4.", "H₂ is taken as no richer than at 1000 K and 1 bar, and all else is at 0 K.", "Only its likeliest places were calculated, so a lower one may have been missed. Only the nearest neighbours are listed, so longer bonds may be left out."], "values": {"host_band_gap_eV": 1.33, "stable_charges": [1, -1], "further_charges_may_be_stable": true, "transition_levels": [{"charges": "+1/-1", "above_valence_band_eV": 0.95, "below_conduction_band_eV": 0.38}], "formation_energy_with_fermi_level_at_valence_band_top_eV": {"+1": 1.04, "0": 2.0, "-1": 2.95}, "formation_energy_with_fermi_level_in_mid_gap_eV": 1.71, "growth_for_these_energies": {"favours_the_defect": "most", "chemical_potentials_from_elements_at_0_K_eV": {"H": -0.71}, "in_equilibrium_with": ["H₂ gas at 1000 K and 1 bar"]}, "capture_of_a_carrier": {"charge_before": -1, "captures": "hole", "zero_phonon_line_eV": 0.95, "relaxation_energy_eV": 0.5, "mean_phonon_energy_meV": null, "huang_rhys_factor": null, "classical_barrier_to_nonradiative_capture_eV": null, "emission_peak_if_radiative_eV": 0.45, "emission_width_at_300_K_eV": 0.38}}, "structure": {"origin_choice": 2, "cell": {"a": 10.454}, "sites": [["Zn", "8a", 0.125, 0.125, 0.125], ["Rh", "16d", 0.5, 0.5, 0.5], ["Se", "32e", 0.2623, 0.2623, 0.2623]], "relaxed_in": "r²SCAN", "starting_structure": "a calculated one, made by putting other elements into a structure from the Materials Project or the Crystallography Open Database and relaxing it with the learned potential PET-OMat"}, "ground_state": {"method": "r²SCAN", "program": "our DFT code", "energy_above_hull_meV_per_atom": 5, "magnetic_order": "none"}, "notes_on_the_results": {"notes": ["Aligned by the mean electrostatic potential, HSE06's valence-band top lies 0.40 eV below r²SCAN's, and its conduction-band bottom 0.28 eV above r²SCAN's, whose gap is 0.65 eV with the supercell's settings. Unless it is said below, a deep level stays put while those edges move, so its depth changes by that edge's shift.", "The level (+1/−1) takes more than one electron at once, but there the charge 0 lies 0.00 eV higher, so near that a negative U isn't shown.", "At a charge of +1, it has 1 Se at 1.59 Å and 1 Rh at 1.77 Å. At a charge of −1, it has 2 Zn at 1.74 Å.", "At a charge of −1 the defect can capture a hole from the valence-band top, which frees 0.95 eV. The atoms then rearrange, by 8.8 amu^½ Å in mass-weighted distance, and give 0.50 eV to phonons, so the emission peaks at 0.45 eV. An atom moves by 1.5 Å or more, so that distance is too long if a like site lies nearer. By the forces that set off that motion, the phonons' mean energy is 4 meV, and so the Huang–Rhys factor is 135. That makes the band 0.10 eV wide at half its height in the cold, and 0.38 eV at 300 K. The two states' parabolas cross 0.10 eV up, which is the classical barrier to capture without light. Any error in HSE06's gap passes into these energies. This capture is at the level (0/−1), 0.95 eV above the valence-band top and 0.38 eV below the conduction-band bottom. That isn't among the levels above, since the state at a charge of 0 misses being stable by 0.00 eV where it comes nearest. In that state, with one unpaired electron and 48% of the atoms' spin on one Rh, it has 1 Se at 1.58 Å and 1 Rh at 1.70 Å. One pair of parabolas doesn't describe so long a move, so the phonons' energy, the Huang–Rhys factor and the barrier can't be trusted. In our tests in GaN, this method's emission peaks were 0.15 to 0.9 eV too low.", "The remaining notes are on the crystal's structure and ground state.", "At its size, the gap in r²SCAN is typically 20 to 40% too narrow, by our tests, and can be under half the real one."]}, "run_times": {"this_property": ["Our DFT code, r²SCAN single point (14 atoms, 3×3×3 k-mesh): 6 s on 4 vCPUs (AMD EPYC).", "Our DFT code, HSE06 single point with band energies (14 atoms, 4×4×4 k-mesh, bands at 3 k-points): 89 s on 16 vCPUs (AMD EPYC).", "Our DFT code, r²SCAN single point with band energies (14 atoms, 4×4×4 k-mesh, bands at 4 k-points): 9 s on 4 vCPUs (Intel Xeon).", "Our DFT code, r²SCAN DFPT Γ-point phonons, permittivity and Born charges with their ground state (14 atoms, 5×5×5 k-mesh, further k-points of its own for the field's response): 72 s on 16 vCPUs (AMD EPYC).", "pydefect, finite-size charge corrections, 12 runs: 2 s each on 4 vCPUs (AMD EPYC), summing to 24 s.", "Its runs, timed or not, include those on the perfect crystal, and any on an element, but not those behind its hull of competing phases."]}}